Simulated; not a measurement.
{"formula": "Rb3LiCd2H8", "space_group": "P-3m1", "property": "electric field gradients and quadrupole couplings", "method": {"name": "r²SCAN", "program": "dft", "known_error": "In our tests on 74 crystals, 83 quadrupole couplings of various elements lay typically 10% from the measured ones, and within 25% four times in five, though small ones can be far off."}, "notes": ["The gradients are for atoms at rest. Vzz is the tensor's principal value of largest size. A coupling is the size of eQVzz/h, for the isotope's tabulated quadrupole moment Q (Stone, IAEA, INDC(NDS)-0833, 2021). A site's number counts its element's sites in the structure's order.", "Our tests had no ²H.", "The remaining notes are on the crystal's structure and ground state.", "The gap in r²SCAN is typically 20 to 30% too narrow, by our tests."], "structure": {"cell": {"a": 5.998, "c": 7.949}, "sites": [["Rb", "1a", 0, 0, 0], ["Rb", "2d", "1/3", "2/3", 0.3295], ["Li", "1b", 0, 0, 0.5], ["Cd", "2d", "1/3", "2/3", 0.7592], ["H", "2d", "1/3", "2/3", 0.9824], ["H", "6i", 0.1689, 0.8311, 0.6643]], "relaxed_in": "r²SCAN", "starting_structure": "a calculated one from the Alexandria database"}, "values": {"sites": {"Rb1": {"Vzz_1e21_V_per_m2": -1.77, "asymmetry": 0.0, "isotope": "87Rb", "quadrupole_coupling_size_MHz": 5.71, "highest_NQR_line_MHz": 2.85}, "Rb2": {"Vzz_1e21_V_per_m2": 1.19, "asymmetry": 0.0, "isotope": "87Rb", "quadrupole_coupling_size_MHz": 3.83, "highest_NQR_line_MHz": 1.92}, "Li": {"Vzz_1e21_V_per_m2": -0.021, "asymmetry": 0.0, "Vzz_axis": "along c", "isotope": "7Li", "quadrupole_coupling_size_MHz": 0.021, "highest_NQR_line_MHz": 0.01}, "Cd": {"Vzz_1e21_V_per_m2": -8.45, "asymmetry": 0.0}, "H1": {"Vzz_1e21_V_per_m2": 0.76, "asymmetry": 0.0, "isotope": "2H", "quadrupole_coupling_size_MHz": 0.053, "highest_NQR_line_MHz": 0.04}, "H2": {"Vzz_1e21_V_per_m2": 0.53, "asymmetry": 0.08, "isotope": "2H", "quadrupole_coupling_size_MHz": 0.037, "highest_NQR_line_MHz": 0.028}}}, "ground_state": {"method": "r²SCAN", "program": "dft", "energy_above_hull_meV_per_atom": 27, "magnetic_order": "none"}, "run_times": {"this_property": ["r²SCAN single point with electric field gradients (14 atoms, 240 k-points): 13 s on 4 vCPUs (Intel Xeon)."]}}